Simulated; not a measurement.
{"formula": "SrMg2BiSb", "space_group": "P3m1", "property": "band gap", "method": {"name": "HSE06, without phonons or spin–orbit coupling, but for the values that name the coupling", "program": "dft", "known_error": "In our tests on 56 compounds of Tl, Pb or Bi, HSE06 without spin–orbit coupling missed the measured gap by 0.5 eV on average, and was usually too wide."}, "notes": ["The change that spin–orbit coupling makes to the gap is from HSE06 made self-consistent with it.", "In our tests on 16 gaps under 4 eV, HSE06 with the coupling was 0.2 eV narrower than measured on average, and it can be 1 eV narrower in an ionic crystal."], "structure": {"cell": {"a": 4.753, "c": 7.875}, "sites": [["Sr", "1a", 0, 0, 0], ["Mg", "1b", "1/3", "2/3", 0.3668], ["Mg", "1c", "2/3", "1/3", 0.6203], ["Bi", "1b", "1/3", "2/3", 0.743], ["Sb", "1c", "2/3", "1/3", 0.2532]], "relaxed_in": "r²SCAN+rVV10", "starting_structure": "a calculated one from the Open Quantum Materials Database"}, "values": {"band_gap_eV": 1.38, "gap_type": "indirect", "valence_top_at": "Γ", "conduction_bottom_at": "M", "least_direct_gap_eV": 1.6, "least_direct_gap_at": "Γ", "band_gap_with_spin_orbit_eV": 0.84, "least_direct_gap_with_spin_orbit_eV": 1.09}, "ground_state": {"method": "r²SCAN+rVV10", "program": "dft", "energy_above_hull_meV_per_atom": 2, "band_gap_eV": 1.22, "band_gap_with_spin_orbit_eV": 0.74, "magnetic_order": "none"}, "run_times": {"this_property": ["HSE06 single point with band energies (5 atoms, 144 k-points, bands at 1 k-point): 25 s on 16 vCPUs (AMD EPYC).", "HSE06 single point (5 atoms, 36 k-points): 10 s on 16 vCPUs (AMD EPYC).", "HSE06+SOC single point (5 atoms, 36 k-points): 33 s on 16 vCPUs (AMD EPYC).", "Together these used 18 vCPU-minutes."]}}